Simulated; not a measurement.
{"formula": "CaBr2·6H2O", "space_group": "P321", "property": "self-trapping of a carrier as a small polaron", "of": {"carrier": "electron"}, "method": {"name": "r²SCAN+rVV10 supercell at one k-point, searched from several distortions in PBEsol, with the carrier's self-interaction avoided by taking its energy from an orbital of the distorted, neutral cell and its forces from a run with a twentieth of it", "program": "VASP 6.6.1, with our DFT code for the permittivities", "known_error": "In 34 cases in oxides and halides, of which only three were free holes, it agreed with measurement on whether a carrier traps itself."}, "notes": ["A starting distortion around a single atom was calculated for H, and for no other element.", "Only a few of the crystal's bonds and sites were distorted, so a trap elsewhere isn't ruled out.", "The remaining notes are on the crystal's structure and ground state.", "The gap in r²SCAN+rVV10 is typically 20 to 30% too narrow, by our tests."], "structure": {"cell": {"a": 8.053, "c": 3.903}, "sites": [["Ca", "1a", 0, 0, 0], ["O", "3e", 0.3015, 0, 0], ["O", "3f", 0.7952, 0, 0.5], ["H", "6g", 0.0968, 0.4229, 0.0984], ["H", "6g", 0.1097, 0.7759, 0.5286], ["Br", "2d", "1/3", "2/3", 0.4447]], "relaxed_in": "r²SCAN+rVV10", "starting_structure": "a measured one from the Crystallography Open Database"}, "values": {"trapping_energy_eV": 0.0}, "ground_state": {"method": "r²SCAN+rVV10", "program": "our DFT code", "energy_above_hull_meV_per_atom": 0, "magnetic_order": "none"}, "notes_on_the_results": {"notes": ["The supercell has 126 atoms, and its images lie 11.2 Å apart. In that cell, at one mean-value k-point, away from Γ, VASP relaxed three starting distortions with PBEsol, in which none bound the electron, and then the likeliest of them with r²SCAN+rVV10. In r²SCAN+rVV10, at that k-point, the undistorted cell's lowest empty orbital is 46% on O, 28% on Br and 22% on H, counting only what lies within spheres about the atoms, which would miss much of it if it is s-like.", "No self-trapped electron was found. From the likeliest starting structure it spread too far to count as localised in both functionals, even when the forces that it exerts on the atoms were artificially increased. So the trapping energy is given as 0. A large polaron, wider than the cell, isn't ruled out.", "The remaining notes are on the crystal's structure and ground state.", "Its volume ends 5% smaller than in the measured structure from which it began. The calculation leaves out thermal and zero-point expansion."]}, "run_times": {"this_property": ["Our DFT code, r²SCAN single point, 2 runs (21 atoms): 8 s (45 k-points) and 10 s (250 k-points) on 4 vCPUs (AMD EPYC).", "Our DFT code, r²SCAN single point with band energies (21 atoms, 45 k-points, bands at 71 k-points): 7 s on 16 vCPUs (AMD EPYC).", "Our DFT code, r²SCAN single point with band energies (21 atoms, 45 k-points, bands at 4 k-points): 9 s on 4 vCPUs (AMD EPYC).", "Our DFT code, r²SCAN DFPT Γ-point phonons, permittivity and Born charges with their ground state (21 atoms, 45 k-points, further k-points of its own for the field's response): 29 s on 16 vCPUs (AMD EPYC)."]}}